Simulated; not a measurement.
{"title": "A matched pair for the selective deposition of Ru: RuCp₂, with butanal as the inhibitor, on TiN(100) and on Si₃N₄", "precursor": "RuCp₂ [bis(cyclopentadienyl)ruthenium]", "inhibitor": "butanal", "co-reactant": "H₂ [hydrogen]", "series": ["Selective deposition: each precursor, after butanal, on two surfaces. The first is bare TiN(100), and the second is amorphous Si₃N₄ with 4.3 NH₂ and 4.3 NH per nm²", "Selective deposition: RuCp₂ [bis(cyclopentadienyl)ruthenium], after each inhibitor, on two surfaces. The first is bare TiN(100), and the second is amorphous Si₃N₄ with 4.3 NH₂ and 4.3 NH per nm²"], "method": "Plane-wave PAW DFT, on periodic slabs. Learned potentials quenched any glass and proposed the poses and paths, and r²SCAN+rVV10 refined the lowest, so it gives the structures, bond lengths and charges. The other functionals' energies are single points on those structures, with hybrids only where the slab has a gap. A lower pose or path may exist, and only a few sorts of first reaction were searched. On a layer those were up to three sorts at what is left of the surface, and one attack on the inhibitor.", "known_errors": "Such calculations failed our test of whether they predict a measured selectivity. A kinetic rule, which we fixed beforehand, turned their energies into a call of growth on one surface, on the other, or with no selectivity. It was right for 22 of 50 published cases (44%), where always saying “no selectivity” is right for 25. Of the 25 selective cases it got 6 and had 3 backwards, and it called 9 of the other 25 selective. Where all the functionals agreed it was right for 19 of 38. On 24 further cases it got 11, as does that same guess. This tests the slabs, the energies and that rule together, and says nothing of any one energy's accuracy. The simpler comparisons of rates that are given here weren't tested themselves, and neither they nor the methods' agreement should be read as a forecast of whether or where a film grows. Each surface is one small, ideal patch, which is taken to stay as it is. A rate is that of the most reactive site that was found, however scarce, so a face with few such sites can seem as reactive as one with many. Steps, grain boundaries, dirt, later reactions, the precursor's decomposition in the gas and the growth of nuclei are left out, so a ratio of first steps' rates isn't a film's selectivity. This method's transition states missed our check against measurements: r²SCAN+rVV10 put 18 of 19, mostly of small molecules on silicon and metals, lower against the gas than experiments do, and was off by 0.38 eV on average (76% of their mean size, or 3.7 decades in a rate at 250 °C), and rev-vdW-DF2 by 0.30 eV (59%). A second check judged r²SCAN+rVV10's mean errors by pass marks that we fixed beforehand. Its measurements are mostly of small molecules, and its desorptions mostly of weakly bound ones, near 200 K. The 55 free-energy barriers to desorption from metals were 22% off, mostly too high, which passes, but is no better than guessing one value for all (rev-vdW-DF2 was 30% off, mostly too low, and misses). Without Au and Ag r²SCAN+rVV10's error is 32%, which would miss. The 31 on bare oxides and graphite were 18% off, which passes (rev-vdW-DF2 was 29% off, and misses). The 20 prefactors of desorption were 1.5 decades off, mostly too high, which only just passes, but is no better than guessing one value for all. The 16 free-energy barriers to a first reaction on metals were 26% off, mostly too low, which misses (rev-vdW-DF2 was 26% off, mostly too low, and misses). The 14 free-energy barriers to a layer's decomposition on metals were 51% off, mostly too high, which misses, and is no better than guessing one value for all (rev-vdW-DF2 was 50% off, and misses). The worst was four times too high, in a perfect layer that left its fragments no free site, and 3 more layers gave no value. The 10 chances that a precursor reacts at a collision were 4.2 decades off, too high in 8, which misses, and is no better than guessing one value for all (rev-vdW-DF2 was 4.0 decades off, too high in 8, and misses). About half of those references are our estimates from the dose that saturates a face, whereas the calculation is for its best site. The 12 chances that H₂ or CH₄ reacts at a collision with a metal were 1.6 decades off, too high in 12, which passes (rev-vdW-DF2 was 1.0 decades off, too high in 10, and passes). The 43 full layers' densities were 27% off, which misses. On metals the outcome was right for 42 of 43 molecules that react on heating, and 18 of 27 that leave whole, which misses. Another 5 of its slowest cases hadn't ended. No rate was checked for a precursor of Mo, Ru or Hf, on a native oxide, or for any precursor on a layer. The Si₃N₄ slab isn't in its lowest form. The values here count from the slab as it was prepared, unless they say otherwise.", "definitions": "Energies are electronic ones, in eV, with no zero-point term. A binding energy, a top and a reaction energy count from the surface and the molecule apart, and are negative where they lie lower. A reaction's top is its highest saddle, or what stands in for one, and its products may lie higher still. Its barrier is that top above the whole molecule's bound state, as it's given. No barrier was searched between that state and the gas or a path's start, so the desorption barrier is taken as the binding's size. A reaction's values are those of the site where its path was followed, and its product may lie lower at another. A table of the fastest reaction's rates takes each method's own fastest at each temperature. But on a layer each reaction's way in from the gas was followed too, and gives the top where it's the harder step. A layer's loss counts from the intact layer, with any co-reactant apart. It's that of one of the better-held molecules, so a weaker one may go sooner, and the last ones later. A method that has no value for it is given r²SCAN+rVV10's in the fates. Those and the uptakes are a freshly dosed layer's, before any co-reactant. A star marks what is bound to the surface, and ·H a molecule or ligand that has taken up a hydrogen.", "rates": {"about": "Rates are by transition-state theory, from each named method's energies on r²SCAN+rVV10's structures, with a value for each temperature. The spread is the range of the methods' logarithms. rev-vdW-DF2 and optB88-vdW are close kin, so their agreement shows little. Gases are ideal, with their translation, rigid rotation, symmetry number and spin. Calculated vibrations are r²SCAN+rVV10's harmonic ones, of the whole molecule and of the surface's light atoms that it engages. A small imaginary one counts as real, and any under 50 cm⁻¹ is raised to that. Estimated vibrations come from a rule of ours, which turns a gas's rigid motions into soft vibrations and is fitted to calculated ones, so their prefactors are only typical ones. On 919 calculated states, most of them outside that fit, it misses the free energy's thermal part by 12% on average (about 13-fold in a rate at 280 °C), and by far more with bulky ligands, so it's shifted to match a like calculated state where there is one. For a bulky precursor that is bonded or reacting on an insulator's layer, that shift instead comes from fits of ours to how tightly its structure is held, made on about 4,000 calculated states. With each face left out in turn, they miss those states' thermal part by 5% on average (about threefold in a rate at 250 °C). They're less sure in the most crowded states, and at a top that is no saddle. On a conductor's layer the same fits are used, and are less sure, since they were made on insulators. They're corrected there by half of their mean miss on the clean face, for that precursor or else for others. Every site is taken to cover 0.2 nm², to match the calculated one, to ignore its neighbours and to trap each molecule that strikes it while it's empty. Desorption follows from that by detailed balance. “At once” marks a constant over kT/h, about 10¹³ s⁻¹, where this theory fails and no spread is given. A reaction's rate is how fast an unreacted site is converted for good, if that were its only reaction. A product can fall back until its by-product leaves, or until a further step uses it up, which is assumed to take a second. Only the time that a site spends unreacted is counted, so a rate can exceed that step's. A layer's group that leaves as a molecule counts as lost only once it's in the gas. An H atom that splits off an arriving molecule on a metal is assumed not to return. The rate includes the wait for a molecule, so it can't exceed the collisions, and methods that all reach that limit may still differ on the barrier. Tunnelling, other conformers and a weakly bound molecule's free gliding are left out, so the spread isn't the whole error. These are single steps on an ideal face, and not rates of growth.", "celsius": [150, 250, 350], "pressures_Pa": {"precursor": 10, "inhibitor": 100, "co-reactant": 100}}, "surfaces": {"TiN(100)": {"is": "bare TiN(100)", "work_function_eV": {"r²SCAN+rVV10": 2.79}}, "Si₃N₄": {"is": "amorphous Si₃N₄ with 4.3 NH₂ and 4.3 NH per nm²", "note": "This is one patch of 1.2 nm² of one glass, whose sites differ from each other and from other patches'. Its top has tetrahedra that share an edge, which may be unusually reactive.", "slab's_band_edges_from_the_vacuum_eV": {"r²SCAN+rVV10": {"highest_filled": -4.53, "lowest_empty": -0.76}, "HSE06-D3(BJ)": {"highest_filled": -5.15, "lowest_empty": -0.75}}}}, "precursor_on_the_clean_surfaces": {"Si₃N₄": {"cell": "1.16 nm², 105 atoms before the gas, 1×1 k-points and 510 eV", "whole_molecule": {"held_by": "no bond or hydrogen bond, going by distances", "shortest_distances_Å": {"its Ru to the face's H": 2.95}, "bader_charge_of_the_bound_molecule_e": 0.0, "binding_energy_eV": {"r²SCAN+rVV10": -0.82, "rev-vdW-DF2": -0.7, "optB88-vdW": -0.9, "HSE06-D3(BJ)": -0.89, "ωB97M-V": -0.9, "spread": "0.20 eV (24%)"}, "vibrations": "calculated", "desorption": {"log10_prefactor_per_second_at_250_C": 16.5, "log10_rate_constant_per_second": {"r²SCAN+rVV10": [8.2, 9.8, 10.9], "rev-vdW-DF2": [9.6, 10.9, 11.8], "optB88-vdW": [7.2, 9.0, 10.2], "HSE06-D3(BJ)": [7.3, 9.1, 10.2], "ωB97M-V": [7.2, 9.0, 10.2], "spread": [2.4, 1.9, 1.6]}}}, "fastest_reaction_by_r²SCAN+rVV10_at_250_C": {"equation": "N–H* + RuCp₂ → N–Ru(C₅H₅)* + CpH", "sort": "exchange of its C₅H₅ with the face's N–H", "lengths_at_its_top_Å": {"N–H, parting": 1.48, "H–C, forming": 1.27, "Ru–N, forming": 2.16}, "reaction_energy_with_the_by_product_in_the_gas_eV": {"r²SCAN+rVV10": 1.96, "rev-vdW-DF2": 1.85, "HSE06-D3(BJ)": 1.93, "ωB97M-V": 2.05}, "desorption_barrier_of_the_by_product_eV": {"r²SCAN+rVV10": 0.98, "rev-vdW-DF2": 0.87, "optB88-vdW": 0.92, "HSE06-D3(BJ)": 0.82, "ωB97M-V": 0.84, "spread": "0.16 eV (16%)"}, "vibrations": "calculated", "log10_prefactor_per_second_at_250_C": 12.0}}}, "inhibitor_on_the_clean_surfaces": {"TiN(100)": {"cell": "1.16 nm², 104 atoms before the gas, 3×3 k-points and 540 eV", "whole_molecule": {"held_by": "1 bond between its O and the face's Ti and 1 bond between its C and the face's Ti", "shortest_distances_Å": {"its O to the face's Ti": 1.83, "its C to the face's Ti": 2.26}, "its_most_stretched_bond": "C–O, by 19%", "bader_charge_of_the_bound_molecule_e": -1.01, "binding_energy_eV": {"r²SCAN+rVV10": -1.59, "rev-vdW-DF2": -1.19, "optB88-vdW": -1.39, "spread": "0.40 eV (25%)"}, "vibrations": "calculated", "desorption": {"log10_prefactor_per_second_at_250_C": 18.6, "log10_rate_constant_per_second": {"r²SCAN+rVV10": [0.4, 3.9, 6.2], "rev-vdW-DF2": [5.1, 7.7, 9.4], "optB88-vdW": [2.8, 5.8, 7.9], "spread": [4.7, 3.8, 3.2]}}}, "fastest_reaction_by_r²SCAN+rVV10_at_250_C": {"equation": "butanal → C₄H₇O* + H*, by C–H scission, on the face's metal atoms", "doubts": ["Some of these results are doubtful; see the notes after them."], "sort": "scission of one of its C–H bonds on the face's metal atoms", "lengths_at_its_top_Å": {"C–H, parting": 1.64}, "bader_charge_of_the_gas's_atoms_at_its_end_e": -1.18, "vibrations": "calculated", "notes_on_the_results": {"doubts": ["By r²SCAN+rVV10 at 250 °C its H could return within a second, so its rate holds only if that H is carried off."]}}, "other_reactions": [{"equation": "butanal → C₄H₈O*, with new covalent bonds", "notes_on_the_results": {"doubts": ["At 250 °C its product mostly falls back."]}}, {"equation": "butanal → C₄H₇O* + H*, by C–H scission, with the H going to the face's N", "notes_on_the_results": {"doubts": ["At 250 °C its product mostly falls back."]}}]}, "Si₃N₄": {"cell": "1.16 nm², 105 atoms before the gas, 1×1 k-points and 540 eV", "whole_molecule": {"held_by": "1 hydrogen bond between its O and the face's H", "shortest_distances_Å": {"its O to the face's H": 2.05}, "bader_charge_of_the_bound_molecule_e": -0.04, "binding_energy_eV": {"r²SCAN+rVV10": -0.71, "rev-vdW-DF2": -0.63, "optB88-vdW": -0.8, "HSE06-D3(BJ)": -0.74, "ωB97M-V": -0.75, "spread": "0.17 eV (24%)"}, "vibrations": "calculated", "desorption": {"log10_prefactor_per_second_at_250_C": 17.0, "log10_rate_constant_per_second": {"r²SCAN+rVV10": [9.8, 11.2, 12.1], "rev-vdW-DF2": [10.9, 12.0, 12.8], "optB88-vdW": [8.8, 10.4, 11.4], "HSE06-D3(BJ)": [9.5, 11.0, 11.9], "ωB97M-V": [9.4, 10.9, 11.8], "spread": [2.1, 1.6, 1.4]}}}, "fastest_reaction_by_r²SCAN+rVV10_at_250_C": {"equation": "butanal → C₄H₈O*, with new covalent bonds", "sort": "a reaction in which the face's Si–N bond parts", "lengths_at_its_top_Å": {"Si–N, parting": 1.89, "O–Si, forming": 2.53, "C–N, forming": 1.55}, "bader_charge_of_the_gas's_atoms_at_its_end_e": -0.49, "vibrations": "calculated", "log10_prefactor_per_second_at_250_C": 11.2}, "other_reactions": [{"equation": "N–H* + butanal → N–(butanal·H)* (one of its paths)", "doubts": ["Some of these results are doubtful; see the notes after them."], "notes_on_the_results": {"doubts": ["At 250 °C its product mostly falls back.", "A neighbouring proton served, and at the path's end its group hasn't got the reacting group's own in return.", "Its reaction energy is that of a lower form of the product, to which no way was calculated."]}}, {"equation": "N–H* + butanal → N–(butanal·H)* (one of its paths)", "doubts": ["Some of these results are doubtful; see the notes after them."], "notes_on_the_results": {"doubts": ["Its reaction energy is that of a lower form of the product, to which no way was calculated."]}}, {"equation": "NH₂* + butanal → N=C₄H₈* + H₂O"}]}}, "inhibitor_layers": {"TiN(100)": {"form": "a layer of C₄H₇O from butanal, held by O–Ti bonds (butanal → C₄H₇O* + ½ H₂)", "molecules_in_the_cell": 10, "molecules_per_nm2": 5.6, "height_Å": 6.5, "bonds_to_the_face": {"O–Ti": {"for_each_molecule": 1.0, "mean_Å": 1.87}, "C–Ti": {"for_each_molecule": 0.2, "mean_Å": 2.59}}, "share_of_the_face_hidden_from_above": 0.99, "widest_opening_from_above_Å": 0.6, "widest_opening_with_one_missing_Å": 0.5, "energy_of_adding_the_first_eV": {"r²SCAN+rVV10": -1.5, "rev-vdW-DF2": -1.24, "optB88-vdW": -1.39, "spread": "0.26 eV (17%)"}, "loss_by_H₂": {"equation": "C₄H₇O* + H₂ → butanal + H*", "doubts": ["Some of these results are doubtful; see the notes after them."], "note": "In r²SCAN+rVV10 its top is crossed far faster than this, and the rate is set by the escape of what leaves.", "reaction_energy_with_the_by_product_adsorbed_eV": {"r²SCAN+rVV10": 0.52, "rev-vdW-DF2": 0.58, "optB88-vdW": 0.53, "spread": "0.06 eV (12%)"}, "reaction_energy_with_the_by_product_in_the_gas_eV": {"r²SCAN+rVV10": 1.76, "rev-vdW-DF2": 1.54, "optB88-vdW": 1.75, "spread": "0.22 eV (12%)"}, "vibrations": "calculated", "log10_rate_per_molecule_per_second": {"r²SCAN+rVV10": [-11.5, -7.4, -4.7], "rev-vdW-DF2": [-8.9, -5.3, -3.1], "optB88-vdW": [-11.4, -7.3, -4.7], "spread": [2.6, 2.1, 1.6]}, "notes_on_the_results": {"doubts": ["The layer is crowded, in that its weakest molecule gains 0.4 eV less than a lone one in r²SCAN+rVV10. Any one molecule's loss can relieve that, so a fast loss may only thin the layer."]}}}, "Si₃N₄": {"doubts": ["Some of these results are doubtful; see the notes after them."], "height_Å": 5.4, "bonds_to_the_face": {"C–N": {"mean_Å": 1.43}, "O–Si": {"mean_Å": 1.67}}, "face's_protons_left_in_the_cell": {"N–H": 15}, "energy_of_adding_the_first_eV": {"r²SCAN+rVV10": -1.64, "rev-vdW-DF2": -1.47, "optB88-vdW": -1.55, "HSE06-D3(BJ)": -1.67, "ωB97M-V": -1.63, "spread": "0.20 eV (12%)"}, "notes_on_the_results": {"doubts": ["By r²SCAN+rVV10 this form wouldn't be taken up in 100 s at 100 Pa and then stay for a second, between 100 and 300 °C, so the layer may not form.", "The layer that we call full hides 18% of the face, not counting the face's own groups, and has an opening 9.6 Å wide. One more molecule can be added, and only our criterion on its energy stops the layer there."]}}}, "precursor_on_a_full_layer": {"TiN(100)": {"cell": "1.78 nm², with 280 atoms in the slab and its layer, 2×2 k-points and a cutoff of 540 eV", "not_searched": ["The clean face's reaction RuCp₂ → Ru(C₅H₅)* + C₅H₅* wasn't searched here."], "whole_molecule": {"held_by": "no bond or hydrogen bond, going by distances", "shortest_distances_Å": {"its H to an inhibitor's H": 2.15}, "height_of_its_Ru_above_the_undisturbed_layer's_highest_heavy_atom_Å": 0.9, "bader_charge_of_the_bound_molecule_e": 0.01, "binding_energy_eV": {"r²SCAN+rVV10": -0.63, "rev-vdW-DF2": -0.49, "optB88-vdW": -0.78, "spread": "0.29 eV (46%)"}, "vibrations": "estimated", "desorption": {"log10_prefactor_per_second_at_250_C": 16.3, "log10_rate_constant_per_second": {"r²SCAN+rVV10": [10.2, 11.4, 12.1], "rev-vdW-DF2": [11.7, 12.6, "at once"], "optB88-vdW": [8.4, 9.9, 10.9], "spread": [3.3, 2.7, null]}}}, "fastest_reaction_by_r²SCAN+rVV10_at_250_C": {"equation": "RuCp₂ → C₁₀H₉Ru* + H*, by C–H scission, with the H going to the face's N", "doubts": ["Some of these results are doubtful; see the notes after them."], "sort": "scission of one of its C–H bonds at the face's N", "lengths_at_its_top_Å": {"C–H, parting": 1.53, "H–N, forming": 1.18}, "vibrations": "estimated", "log10_prefactor_per_second_at_250_C": 10.3, "notes_on_the_results": {"doubts": ["By r²SCAN+rVV10 at 250 °C its product mostly falls back, so its rate rests on the assumed further step, and would be higher if that is quicker.", "Its saddle wasn't followed down to the reactants and the products.", "The search moved inhibitors by up to 2.7 Å across the face, and the energies include that. No barrier to those moves was calculated, so the layer may block more than this shows."]}}}, "Si₃N₄": {"note": "These take the layer as given, though r²SCAN+rVV10 doesn't show it to stay at 150 or 250 or 350 °C.", "cell": "1.16 nm², with 118 atoms in the slab and its layer, 1×1 k-points and a cutoff of 540 eV", "whole_molecule": {"held_by": "no bond or hydrogen bond, going by distances", "shortest_distances_Å": {"its C to the face's H": 2.37}, "height_of_its_Ru_above_the_undisturbed_layer's_highest_heavy_atom_Å": -1.9, "bader_charge_of_the_bound_molecule_e": 0.01, "binding_energy_eV": {"r²SCAN+rVV10": -0.92, "rev-vdW-DF2": -0.79, "optB88-vdW": -1.06, "HSE06-D3(BJ)": -0.99, "spread": "0.27 eV (29%)"}, "vibrations": "estimated", "desorption": {"log10_prefactor_per_second_at_250_C": 16.3, "log10_rate_constant_per_second": {"r²SCAN+rVV10": [6.6, 8.5, 9.7], "rev-vdW-DF2": [8.2, 9.7, 10.8], "optB88-vdW": [4.9, 7.1, 8.6], "HSE06-D3(BJ)": [5.8, 7.8, 9.2], "spread": [3.3, 2.6, 2.2]}}}, "fastest_reaction_by_r²SCAN+rVV10_at_250_C": {"equation": "N–H* + RuCp₂ → N–Ru(C₅H₅)* + CpH", "sort": "exchange of its C₅H₅ with the face's N–H", "lengths_at_its_top_Å": {"N–H, parting": 1.42, "H–C, forming": 1.28, "Ru–N, forming": 2.15}, "reaction_energy_with_the_by_product_in_the_gas_eV": {"r²SCAN+rVV10": 2.16, "rev-vdW-DF2": 2.09, "optB88-vdW": 1.87, "HSE06-D3(BJ)": 2.07, "spread": "0.29 eV (13%)"}, "desorption_barrier_of_the_by_product_eV": {"r²SCAN+rVV10": 1.25, "rev-vdW-DF2": 1.18, "optB88-vdW": 1.26, "HSE06-D3(BJ)": 1.1, "spread": "0.16 eV (13%)"}, "vibrations": "estimated", "log10_prefactor_per_second_at_250_C": 11.8}}}, "precursor_on_a_layer_with_one_molecule_missing": {"TiN(100)": {"cell": "1.78 nm², with 268 atoms in the slab and its layer, 2×2 k-points and a cutoff of 540 eV", "not_searched": ["The clean face's reaction RuCp₂ → Ru(C₅H₅)* + C₅H₅* wasn't searched here.", "The products of scission of one of its C–H bonds on the face's metal atoms didn't keep their bonds as DFT relaxed them."], "whole_molecule": {"held_by": "no bond or hydrogen bond, going by distances", "shortest_distances_Å": {"its C to an inhibitor's H": 2.51}, "height_of_its_Ru_above_the_undisturbed_layer's_highest_heavy_atom_Å": 1.1, "bader_charge_of_the_bound_molecule_e": 0.02, "binding_energy_eV": {"r²SCAN+rVV10": -0.65, "rev-vdW-DF2": -0.48, "optB88-vdW": -0.76, "spread": "0.28 eV (43%)"}, "vibrations": "estimated", "desorption": {"log10_prefactor_per_second_at_250_C": 16.3, "log10_rate_constant_per_second": {"r²SCAN+rVV10": [9.9, 11.1, 12.0], "rev-vdW-DF2": [11.9, 12.8, "at once"], "optB88-vdW": [8.6, 10.1, 11.1], "spread": [3.3, 2.7, null]}}}, "other_reactions": [{"equation": "RuCp₂ → C₁₀H₉Ru* + H*, by C–H scission, with the H going to the face's N", "doubts": ["Some of these results are doubtful; see the notes after them."], "notes_on_the_results": {"doubts": ["At 250 °C its product mostly falls back.", "Its saddle wasn't followed down to the reactants and the products."]}}]}, "Si₃N₄": "The cell holds one molecule, so this is the clean surface."}, "comparison": {"about": "These are calculated steps on ideal slabs, and no forecast of whether or where a film grows, even where the methods agree. A rule that we built on such steps called 22 of 50 published cases of selective deposition rightly (44%), where always saying “no selectivity” gets 25. What follows comes from the same states as the rates above. The precursor's uptake is how often an empty site gains it for at least a second. Where the bound molecule stays that long, every collision is assumed to count, less any that a calculated saddle before that state turns back. Otherwise it's the collisions times the chance of its likeliest reaction that leaves its central atom there. It has a range where a product can fall back or carry that atom off, or where the whole molecule, if it ignored its neighbours, would fill most sites but leaves within a second, as the further step that uses that state up takes a second or no time. Where r²SCAN+rVV10 has a by-product leave within that second, its calculated exit is the further step, and gives no range. By our own criterion the inhibitor stays where a lone molecule takes the layer's form within 100 s at 100 Pa, and then can't return to the gas within a second. A form that loses an H to a metal, or an acidic one to a bare metallic nitride's N or a metal's adsorbed O (whose hop to the metal is assumed), stays instead unless it's over 0.2 eV uphill in free energy, with that H adsorbed or gone as H₂ at 0.1 Pa, and always where we lack the H's energy. The layer is then taken to be complete, unless heat removes one of its molecules, or takes one over the top of a scission on a metal (other than a β hydrogen's), within a second, which may only thin it, and the precursor then has no rate. Nor has it where a form that wouldn't last crosses such a top, or loses one of two fragments other than H, sooner than it returns to the gas. Otherwise, where no form stays the surface is taken to be clean, though a few molecules may still break there, and where only another form does, whose layer wasn't calculated, the precursor has no rate. A layer is full by our own cut-off on what a further molecule gains, and a missing molecule's site is as it was before the inhibitor came. Further bonds, cross-links and reactions of a molecule's leftover ligands are left out, and only a few sorts of loss were searched. A form that has given off a by-product is assumed not to return, though on a hydroxylated oxide it might, by taking a neighbouring OH's proton.", "the_inhibitor's_fate": {"TiN(100)": {"note": "These leave out its decomposition, which has no calculated rate.", "r²SCAN+rVV10": ["stays unless it decomposes", "stays unless it decomposes", "stays unless it decomposes"], "rev-vdW-DF2": ["stays unless it decomposes", "stays unless it decomposes", "stays unless it decomposes"], "optB88-vdW": ["stays unless it decomposes", "stays unless it decomposes", "stays unless it decomposes"]}, "Si₃N₄": {"note": "These leave out its decomposition, which has no calculated rate.", "r²SCAN+rVV10": ["reacts too slowly to stay", "reacts too slowly to stay", "reacts too slowly to stay"], "rev-vdW-DF2": ["reacts too slowly to stay", "reacts too slowly to stay", "doesn't stay"], "optB88-vdW": ["reacts too slowly to stay", "reacts too slowly to stay", "doesn't stay"], "HSE06-D3(BJ)": ["reacts too slowly to stay", "reacts too slowly to stay", "stays"], "ωB97M-V": ["reacts too slowly to stay", "reacts too slowly to stay", "reacts too slowly to stay"]}}, "log10_of_the_precursor's_uptake_on_TiN(100)_over_that_on_Si₃N₄": {"without the inhibitor": {"r²SCAN+rVV10": ["13.5 to 19.5", "11.1 to 16.0", "9.5 to 13.6"], "rev-vdW-DF2": ["12.0 to 16.9", "9.9 to 13.9", "8.4 to 11.8"], "optB88-vdW": ["10.8 to 15.2", "9.0 to 12.5", "7.7 to 10.7"], "spread": [4.3, 3.5, 2.9]}}, "at_250_C": {"the inhibitor": "By r²SCAN+rVV10, on TiN(100) the inhibitor stays unless it decomposes, and on Si₃N₄ it reacts too slowly to stay. On TiN(100) the layer's form lasts only if the H that it loses is carried off. On TiN(100) no rate is given for the layer's loss by heat. On Si₃N₄ the inhibitor would react in about 10^2.4 s, so a longer dose or a slightly lower barrier would leave some of it.", "without the inhibitor": "By r²SCAN+rVV10, on TiN(100) the precursor is taken up by reacting (RuCp₂ → C₁₀H₉Ru* + H*, by C–H scission, on the face's metal atoms), at about 10^-6 s⁻¹, or at about 10^-1 s⁻¹ if the product of another path (RuCp₂ → C₁₀H₉Ru* + H*, by C–H scission, with the H going to the face's N), which can fall back, is used up at once. On TiN(100) that holds only if the H that it loses doesn't return. On Si₃N₄ the precursor is taken up by reacting (N–H* + RuCp₂ → N–Ru(C₅H₅)* + CpH), at under 10^-10 s⁻¹. Its calculated uptake is at least tenfold faster on TiN(100) by all 3 methods."}}, "run_times": {"about": "Measured hours of all the calculations that this pair draws on, most of which other records share. A card is a GPU.", "programs": ["dft", "dft", "PET-MAD-S 1.6.0", "simple-dftd3 1.7"], "r²SCAN+rVV10": {"core_hours": 1765.64, "card_hours": 0.4}, "rev-vdW-DF2": {"core_hours": 210.14}, "optB88-vdW": {"core_hours": 232.77}, "HSE06-D3(BJ)": {"core_hours": 6.47, "card_hours": 0.16}, "ωB97M-V": {"core_hours": 11.98, "card_hours": 0.26}, "searches, and other runs": {"core_hours": 995.75, "card_hours": 0.29}}}